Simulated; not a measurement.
{"formula": "Rb2SnAs2", "space_group": "Ibam", "property": "orbital make-up of the electronic states", "method": {"name": "r²SCAN+rVV10, with Löwdin's projections of the states", "program": "our DFT code", "known_error": "In our tests on 61 crystals, our DFT code and VASP agreed within 0.05 eV on a centre and 1 point on a share nine times in ten, but another choice of orbitals often changes a share by 10 to 60% of itself, and typically moves a centre by 0.1 eV, or by 0.3 for an early metal's d and 0.7 for a metal's p."}, "notes": ["Our DFT code projects the states on free atoms' orbitals, made orthogonal by Löwdin's method, and our own script averages over energy, so counts and shares are approximate.", "A shell's centre is the mean energy of the middle 80% of its filled states, over all its element's atoms, and its marks are the means around their 10% and 90% points. Its count includes its share of the bonds, so a formally empty shell has one too.", "Energies are from the valence-band top, and states are counted down to −17 eV. A shell may have gaps between its marks, so its centre is a mean and needn't be a level. Weight in a distant band can pull a mark far out, and the centre too.", "The shares of the highest filled and the lowest empty state are means over any states that are degenerate with them. Those within 0.3 eV can differ, since a flatter band nearby can outweigh that state.", "The rest of the states lies in shells that aren't named, such as most elements' outer s, or in no orbital, as between the atoms. At the lowest empty state it is so large that the named shells are a poor description. Most metals' empty p shells aren't projected on, so their neighbours' counts and shares take in part of that weight.", "These states are calculated without spin–orbit coupling, which would split Rb 4p and Sn 5p.", "The remaining notes are on the crystal's structure and ground state.", "The gap in r²SCAN+rVV10 is typically 20 to 30% too narrow, by our tests."], "structure": {"cell": {"a": 7.422, "b": 14.014, "c": 6.904}, "sites": [["Rb", "8j", 0.1599, 0.3548, 0], ["Sn", "4a", 0, 0, 0.25], ["As", "8j", 0.1826, 0.104, 0]], "relaxed_in": "r²SCAN+rVV10", "starting_structure": "a measured one from the Crystallography Open Database"}, "values": {"filled_shells": {"Rb 4p": {"electrons_per_atom": 6.0, "centre_eV": -11.79, "lower_mark_eV": -12.0, "upper_mark_eV": -11.5}, "Sn 5s": {"electrons_per_atom": 1.3, "centre_eV": -7.57, "lower_mark_eV": -11.9, "upper_mark_eV": -5.5}, "Sn 5p": {"electrons_per_atom": 2.3, "centre_eV": null, "lower_mark_eV": null, "upper_mark_eV": -1.5}, "As 4s": {"electrons_per_atom": 1.7, "centre_eV": -9.69, "lower_mark_eV": -11.6, "upper_mark_eV": -5.2}, "As 4p": {"electrons_per_atom": 4.1, "centre_eV": -1.53, "lower_mark_eV": -4.5, "upper_mark_eV": -0.3}}, "shares_within_0.3_eV_of_the_valence_band_top_percent": {"As 4p": 96, "the rest": 4}, "shares_within_0.3_eV_of_the_conduction_band_bottom_percent": {"As 4p": 43, "Sn 5s": 26, "Sn 5p": 4, "As 4s": 2, "the rest": 25}, "shares_of_the_highest_filled_state_percent": {"As 4p": 98, "the rest": 2}, "shares_of_the_lowest_empty_state_percent": {"As 4s": 24, "As 4p": 15, "Sn 5s": 6, "the rest": 54}}, "ground_state": {"method": "r²SCAN+rVV10", "program": "our DFT code", "energy_above_hull_meV_per_atom": 0, "magnetic_order": "none"}, "notes_on_the_results": {"notes": ["Part of Sn 5p lies far down, among the s bands, which pull its lower mark down to −10.6 eV, and can pull its centre too, which comes out at −4.16 eV, so neither is given as a value.", "The highest energy at which Rb 4p holds most of the states is −11.17 eV, with no empty range between that and the next filled states."]}, "run_times": {"this_property": ["Our DFT code, r²SCAN+rVV10 single point with density of states (10 atoms, 4×4×4 k-mesh, 9×9×9 k-mesh for the density of states): 24 s on 16 vCPUs (AMD EPYC)."]}}